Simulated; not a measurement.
{"formula": "Hf3ZrO8", "space_group": "P1", "property": "barrier to an ion's migration", "of": {"ion": "O", "charge": -2, "mechanism": "vacancy", "path": "the easiest that leads in all three directions"}, "method": {"name": "r²SCAN in a supercell, on paths from nudged elastic bands in the learned potential PET-MAD", "program": "The DFT code, with UPET 0.3.1 and ASE 3.30 for the paths", "known_error": "For doubly charged ions in crystals without moments we have compared only four barriers with measurements, which plain r²SCAN missed by 0.1 to 0.3 eV, three of them too low."}, "notes": ["The barrier is the least energy, above the lowest form of one isolated vacancy, at which the hops that were found join into one network in three directions. The energy to make the vacancy, its binding to other defects, and zero-point motion are left out.", "The supercell has 48 atoms and repeats every 8.9 Å, with the crystal's lattice held. The vacancy is made by removing O²⁻, against a uniform background charge, so no polaron goes with it.", "The potential's own values come from structures that the learned potential PET-MAD relaxed and DFT didn't. The potential was trained on r²SCAN, and has no notion of charge.", "The limiting hop is that of DFT's path, and needn't be the one that sets the potential's own barrier.", "Within one search, any second potential only recalculates the energies, with no atom moved, and its figures aren't given here.", "An element's sites are numbered in the order in which the structure lists them.", "Fixed settings of the search for hops, unless a run says otherwise: BFGS relaxes the defect's forms to 0.015 eV/Å or for 150 steps, whichever comes first. A band starts with 5 to 9 images between its ends, and has springs of 1 eV/Å² and the improved tangent. FIRE moves it to 0.3 eV/Å or for 25 steps, and then, with its top image climbing and looser limits for the others, to 0.04 eV/Å or for 80 steps. A band that passes a resting place is split there. A top image that hasn't settled is then moved on its own, by BFGS. A hop is given up if its ends relax to other places, if over 0.12 eV/Å is left on its top image, or if an atom jumps over 2.2 Å between images. In a larger cell BFGS relaxes each form and saddle to 0.01 eV/Å or for 110 steps, with a saddle kept from moving along its band. Any band still running 120 minutes into the search is stopped, and so is any relaxation at 180 minutes.", "Fixed settings of DFT's correction of a hop: it takes up to 10 quasi-Newton steps, which start from the potential's force constants and move no atom over 0.2 Å. They end once the next is predicted to change the energy by under 0.02 eV, or 0.06 after the last that is allowed, and that change is added. A saddle whose first forces reach 0.15 eV/Å (rms) is also tested by a step off it, if any step is left.", "The values leave out spin–orbit coupling.", "The remaining notes are on the crystal's structure and ground state.", "The gap in r²SCAN is typically 20 to 30% too narrow, by our tests."], "caution": "Some of these results are doubtful; see the notes after them.", "values": {"barrier_in_all_three_directions_eV": 0.91, "hops_calculated_in_DFT": [{"between": "O2 and O1", "length_Å": 2.81, "direction": "along [021]", "saddle_above_the_lowest_form_eV": 0.64}, {"between": "O2 and O1", "length_Å": 2.82, "direction": "along [0 2 −1]", "saddle_above_the_lowest_form_eV": 0.65}, {"between": "O4 and O3", "length_Å": 2.8, "direction": "along [0 2 −1]", "saddle_above_the_lowest_form_eV": 0.66}, {"between": "O1 and O5", "length_Å": 2.52, "saddle_above_the_lowest_form_eV": 0.67}, {"between": "O4 and O3", "length_Å": 2.83, "direction": "along [021]", "saddle_above_the_lowest_form_eV": 0.71}, {"between": "O2 and O6", "length_Å": 2.53, "saddle_above_the_lowest_form_eV": 0.73}, {"between": "O1 and O3", "length_Å": 2.72, "direction": "in the ac plane", "saddle_above_the_lowest_form_eV": 0.74}, {"between": "O3 and O7", "length_Å": 2.54, "saddle_above_the_lowest_form_eV": 0.74}, {"between": "O4 and O8", "length_Å": 2.54, "saddle_above_the_lowest_form_eV": 0.78}, {"between": "O2 and O4", "length_Å": 2.71, "saddle_above_the_lowest_form_eV": 0.78}, {"between": "O2 and O4", "length_Å": 2.72, "saddle_above_the_lowest_form_eV": 0.79}, {"between": "O1 and O3", "length_Å": 2.73, "direction": "in the ac plane", "saddle_above_the_lowest_form_eV": 0.82}, {"between": "O7 and O8", "length_Å": 2.53, "direction": "in the bc plane", "saddle_above_the_lowest_form_eV": 0.89}, {"between": "O4 and O8", "length_Å": 2.82, "saddle_above_the_lowest_form_eV": 0.91}, {"between": "O5 and O6", "length_Å": 2.53, "direction": "in the bc plane", "saddle_above_the_lowest_form_eV": 0.92}, {"between": "O7 and O8", "length_Å": 2.55, "direction": "in the bc plane", "saddle_above_the_lowest_form_eV": 0.94}, {"between": "O3 and O7", "length_Å": 2.82, "saddle_above_the_lowest_form_eV": 0.94}, {"between": "O1 and O5", "length_Å": 2.84, "saddle_above_the_lowest_form_eV": 0.94}, {"between": "O2 and O3", "length_Å": 2.97, "saddle_above_the_lowest_form_eV": 0.95}, {"between": "O2 and O6", "length_Å": 2.81, "saddle_above_the_lowest_form_eV": 0.98}, {"between": "O1 and O4", "length_Å": 2.96, "saddle_above_the_lowest_form_eV": 0.99}, {"between": "O2 and O3", "length_Å": 2.98, "saddle_above_the_lowest_form_eV": 1.01}, {"between": "O5 and O6", "length_Å": 2.55, "direction": "in the bc plane", "saddle_above_the_lowest_form_eV": 1.04}, {"between": "O7 and O5", "length_Å": 2.67, "direction": "in the ac plane", "saddle_above_the_lowest_form_eV": 1.04}, {"between": "O7 and O5", "length_Å": 2.65, "direction": "in the ac plane", "saddle_above_the_lowest_form_eV": 1.05}, {"between": "O8 and O6", "length_Å": 2.65, "direction": "in the ac plane", "saddle_above_the_lowest_form_eV": 1.1}, {"between": "O1 and O4", "length_Å": 3.01, "saddle_above_the_lowest_form_eV": 1.1}, {"between": "O8 and O6", "length_Å": 2.66, "direction": "in the ac plane", "saddle_above_the_lowest_form_eV": 1.12}], "energy_above_the_lowest_form_eV": {"O2": 0.0, "O1": 0.03, "O4": 0.08, "O3": 0.1, "O7": 0.18, "O5": 0.25, "O8": 0.28, "O6": 0.28}, "neighbours_of_the_moving_ion": {"at_the_limiting_saddle": "2 Hf at 1.96 to 2.08 Å and 6 O at 2.60 to 2.94 Å", "nearest_other_atom_there": "Zr at 2.94 Å", "nearest_Hf_there_had_they_not_moved": "1.80 to 2.15 Å", "nearest_Hf_when_it_is_on_its_lattice_site": "3 at 2.11 to 2.24 Å"}, "by_the_learned_potential_alone": {"barrier_in_all_three_directions_without_size_correction_eV": null, "energies_along_the_limiting_hop_without_size_correction_eV": [0.12, 0.48, 0.82, 0.94, 0.54, 0.33, 0.35, 0.4, 0.46, 0.45], "limiting_hop_bows_by_Å": 0.3}}, "structure": {"cell": {"a": 5.041, "b": 5.069, "c": 5.256, "alpha": 90.09, "beta": 90.01, "gamma": 90.15}, "sites": [["Hf", "1a", 0, 0, 0], ["Hf", "1a", 0, 0.5007, 0.4353], ["Hf", "1a", 0.5346, 0.5004, 0.9356], ["Zr", "1a", 0.5329, 0.0008, 0.4989], ["O", "1a", 0.1954, 0.1417, 0.3358], ["O", "1a", 0.2008, 0.6429, 0.1035], ["O", "1a", 0.3369, 0.1406, 0.8374], ["O", "1a", 0.3373, 0.6371, 0.6027], ["O", "1a", 0.7301, 0.2514, 0.1981], ["O", "1a", 0.7312, 0.7498, 0.2353], ["O", "1a", 0.8069, 0.2504, 0.7001], ["O", "1a", 0.8076, 0.7491, 0.7367]], "relaxed_in": "r²SCAN", "starting_structure": "an ordered model of a disordered alloy, made by putting other elements into a structure from the Materials Project or the Crystallography Open Database and relaxing it with the learned potential PET-OMat"}, "ground_state": {"method": "r²SCAN", "program": "dft", "energy_above_hull_meV_per_atom": 20, "magnetic_order": "none"}, "notes_on_the_results": {"notes": ["As the potential relaxes it in this supercell, without DFT, the vacancy is lowest at O2. It is 0.08 eV higher at O1, 0.11 eV higher at O3, 0.12 eV higher at O4 and 0.26 eV higher at O7.", "The barrier isn't corrected for the strain between the defect and its periodic copies, which is often worth 0.1 eV. The potential's correction, from a cell of 288 atoms (14.6 Å), wasn't applied, since the potential is too far from r²SCAN here. By a sum over point charges, the charge's interaction with its copies makes the barrier too high by about 0.8 eV divided by the static permittivity, which wasn't calculated.", "In the potential, and before any correction for the cell's size, the limiting hop has a resting place on the way, 0.60 eV below the saddle.", "On the potential's vacancy and saddle, r²SCAN found forces of 0.15 eV/Å (rms). Relaxing them in r²SCAN moved atoms by up to 0.12 Å. That took 1 step for the vacancy and 1 step for the saddle.", "The easiest path, which crosses the crystal along b, takes 0.65 eV, by a calculation that rests partly on structures which only the potential relaxed.", "The potential's own barrier has no value, since the vacancy's forms shift against each other by 0.22 eV between supercells of 48 and 288 atoms. Taken as they stand, its energies give 0.96 eV in this supercell.", "The search follows a limited number of forms and hops, and can miss a lower path. Of 62 candidate hops, 30 were followed to a saddle."]}, "run_times": {"this_property": ["The learned potential PET-MAD, relaxations and nudged elastic bands for a vacancy's hops (47 atoms, at least 30 paths, minima and saddles relaxed again with 287 atoms): 53 min on 16 vCPUs (AMD EPYC).", "The learned potential PET-MAD, finite-difference Hessian to precondition DFT's steps, 36 runs (47 atoms): 32 to 69 s each on 4 vCPUs (AMD EPYC), summing to 26 min.", "r²SCAN single point, 83 runs (47 atoms, 1 k-point, charged cell): 10 to 18 s each on 4 vCPUs, summing to 18 min.", "Together these used 17 vCPU-hours."]}}